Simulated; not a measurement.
{"formula": "UWO5", "space_group": "P222_1", "property": "refractive index and optical absorption", "method": {"name": "r²SCAN+U by independent particles, moved to HSE06's gap, without excitons, local fields, phonons or spin–orbit coupling", "program": "dft", "known_error": "We have no test on magnets, and in our tests on 54 other crystals with direct gaps over 1.2 eV, it missed the refractive index measured below the gap by 3% on average."}, "notes": ["Spin–orbit coupling, which is left out, splits a partly filled f shell, and may change the gap and this spectrum markedly.", "The onsets share the error of HSE06's gap. We have no test on such magnets, and in our tests on four magnetic dioxides of actinides HSE06 missed the measured gap by 0.3 eV on average.", "The remaining notes are on the crystal's structure and ground state.", "The ground state's moments on uranium are the spins alone, without the orbital moments that spin–orbit coupling brings. The real moments on uranium, and their order, may be quite different, or they may vanish.", "The gap in r²SCAN+U may be too narrow, but a U on Mo or W can also open a gap in a crystal that is really a metal.", "The magnetic orders were compared without spin–orbit coupling, which is strong on W, and can change which is lowest.", "r²SCAN+U can choose the wrong magnetic order, or give one to a crystal that really has none."], "caution": "Some of these results are doubtful; see the notes after them.", "structure": {"cell": {"a": 4.108, "b": 6.438, "c": 7.42}, "sites": [["U", "2c", 0, 0.4589, 0.25], ["W", "2a", 0.9036, 0, 0], ["O", "2a", 0.4819, 0, 0], ["O", "2c", 0, 0.0852, 0.25], ["O", "2d", 0.5, 0.4531, 0.25], ["O", "4e", 0.0078, 0.3, 0.541]], "relaxed_in": "r²SCAN+U (U = 1 eV on uranium and 3 eV on W)", "starting_structure": "a calculated one, made by putting other elements into a structure from the Materials Project or the Crystallography Open Database and relaxing it with the learned potential PET-OMat"}, "values": {"refractive_index_at_long_wavelengths": 2.44, "electronic_permittivity": 5.95, "refractive_index_at_589_nm": 2.19, "refractive_index_at_589_nm_by_polarisation": {"along a": 2.44, "along b": 1.91, "along c": 2.28}, "birefringence_at_long_wavelengths": 0.24, "birefringence_at_589_nm": 0.552, "abbe_number": null, "onset_of_direct_absorption_at_1_per_μm_eV": 1.17, "onset_above_band_gap_eV": 0.1, "onset_of_direct_absorption_at_10_per_μm_eV": 1.69, "direct_absorption_at_589_nm_per_μm": 9.6, "efficiency_of_an_ideal_solar_cell_0.5_μm_thick_by_direct_absorption_percent": 29.3}, "ground_state": {"method": "r²SCAN+U", "program": "dft", "energy_above_hull_meV_per_atom": 22, "magnetic_order": "ferrimagnetic", "kind_of_order_is_decided_in_this_method": false}, "notes_on_the_results": {"notes": ["Every transition is moved up by 0.33 eV, which makes the least direct gap 1.08 eV, as in HSE06. That is also its band gap, to within 0.02 eV.", "The transition across r²SCAN+U's least direct gap is forbidden or nearly so: its Kane energy 2|p|²/m is under 0.01 eV. No transition at that point up to 3.0 eV higher has a mean Kane energy of 1 eV.", "Some polarisation reaches 1 per μm at 1.13 eV, and at 1.77 eV all of them do, a spread of 0.65 eV. By axis, it is first reached at 1.77 eV along a, 1.16 eV along b and 1.14 eV along c.", "Up to 8 eV, the mean ε₂, smoothed by 0.1 eV, has peaks of 3.6 at 1.8 eV and 6.4 at 6.5 eV.", "Light of 589 nm lies above the direct gap, so the index there is the real part of a complex one, which we haven't tested and which can change fast with the wavelength. The mean index rises by 0.0892 from 656 to 486 nm, for an Abbe number of 13.3, which doesn't count, since the crystal absorbs at or near those wavelengths.", "Sunlight (AM1.5G) offers 45.1 mA/cm² above the band gap of 1.06 eV, of which a film 500 nm thick on a mirror, with no reflection at its front, absorbs 41.4. With only the radiative loss of a perfect absorber with that gap, a film's efficiency would be 29.3%.", "In a magnet one shift for all transitions is crude, and those within an ion's own shell, which colour many such crystals, are missing. Its magnetic order, with its orbitals, has less symmetry than the given structure, and so adds to any difference between polarisations. Domains, or warmth, would average that part out. With uranium, spin–orbit coupling could lower the edge by anything from almost nothing to about 1.2 eV, and no value from this spectrum is corrected for that. If p, d or f levels of uranium and W form a band edge, spin–orbit coupling mixes them, which can brighten a weak or forbidden transition, though not one that parity forbids, and can shrink the spread between polarisations. r²SCAN+U misplaces the f levels of uranium, so the transitions from or to them are unreliable.", "The order of its spins splits polarisations that the given structure makes alike, so the spread of the onsets is unsure, and the birefringence may owe something to that order.", "HSE06's run for the gap ends with other moments than the ground state's: the net moment per formula unit goes from 0.50 to 0.00 μB.", "HSE06 can hold up moments and open a false gap in a compound of a 4d or 5d metal that is really a metal, as many ruthenates and molybdates are.", "The remaining notes are on the crystal's structure and ground state.", "The magnetic order is undecided, since the runs disagree on how the lowest states rank.", "An order of the f orbitals shifts atoms by up to 0.03 Å, which is averaged out in the structure that is given."]}, "run_times": {"this_property": ["HSE06 single point with band energies, 2 runs (28 atoms, 30 k-points, bands at 6 k-points, spin-polarised): 17 to 24 min each on 16 vCPUs (Intel Xeon).", "PBEsol+U single point, 2 runs (28 atoms, 9 k-points, spin-polarised): 43 s to 7.0 min each on 4 vCPUs (Intel Xeon).", "PBEsol+U search for the lowest filling of the orbitals (28 atoms, 9 k-points, spin-polarised, light settings): 7.7 min on 4 vCPUs (Intel Xeon).", "r²SCAN+U single point with independent-particle optics, 2 runs (28 atoms, 120 k-points, spin-polarised): 5.8 min (1 k-point for the optics, 104 empty bands) and 2.0 h (152 empty bands, k·p interpolation between the k-points) on 16 vCPUs (Intel Xeon).", "Together these used 45 vCPU-hours."]}}